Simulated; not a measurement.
{"step": "AlH(CH3)2I* → AlH(CH3)I* + CH3*", "face": "θ-CuAl₂(001)", "about": "Part of a network of reactions for the thermal atomic layer deposition of CuAl2 on itself. The slab was cut from the crystal at rev-vdW-DF2's lattice (a = 6.044, c = 4.870 Å), and is 7.1 Å thick, with its lowest 55% of atoms held and Al outermost. In rev-vdW-DF2 it had the lowest surface energy of 29 endings of 9 low-index faces that aren't polar, each in its smallest cell, at chemical potentials midway between those of the film's equilibria with its two neighbouring solids. In rev-vdW-DF2's tests of this slab with Cl, CO and an adatom, a finer k-mesh than the energies' moved an energy of adsorption by up to 0.07 eV (5.8%), a wider cell (where the site was the same) by 0.02 eV (1.8%), and more held layers by 0.10 eV (8.0%), where the percentages are of those energies' mean size. The film is taken to be this form of the crystal, though it may grow in another, or be amorphous.", "method": "Plane-wave PAW DFT in our DFT code. rev-vdW-DF2 made the structures and vibrations, from starts that learned potentials proposed, and r²SCAN+rVV10, optB88-vdW and RPBE are single points on those structures. optB88-vdW is close kin to rev-vdW-DF2, so their agreement shows little, and RPBE has no dispersion, so it binds large fragments too weakly. A star marks what is adsorbed. Each fragment is alone in its cell on a clean face, where a film that grows is crowded and rough. Energies are electronic, with no zero-point energy unless they say so. The slab is Al64Cu24, with its lowest 48 atoms held, in a cell of 1.46 nm² by 25 Å, with a dipole correction. Its k-mesh is 3×3 for structures and 3×3 for energies, which are extrapolated from a Gaussian smearing of 0.2 eV. Each energy had a search for lower electronic states. rev-vdW-DF2's also tested for a magnet, and the other methods have spin only where it found one. Wavenumbers are with the slab held still, so by the reduced mass the stretch of a bond to one of its atoms is too low, by up to about half where that atom is much the lighter. Reactants and products are each at their lowest found, and apart, from runs that aren't among those timed here. Atoms count as bonded within 1.22 times the sum of their covalent radii plus 0.1 Å, and hollows of different stacking aren't told apart.", "search": "The learned potential PET-MAD began 18 scans and 40 guesses with the bonds half made, and refined the lowest, which it also tried at 24 other places. Another learned potential climbed from 32 copies of the lowest tops. DFT tried 3 of the lowest paths, and a lower one may exist. Moves between sites and conformers are taken to be faster than the step. One calculator jumped between all these structures, which is the likely cause of any warning on its trajectory's energy.", "known_errors": ["Against 15 barriers of small molecules on Ru, Rh, Ir and NiAl, derived from measurements (three are those of functionals that match molecular beams, one of them RPBE), the mean absolute error was 0.41 eV (46% of the mean size) in rev-vdW-DF2, 0.50 (55%) in r²SCAN+rVV10, 0.35 (39%) in optB88-vdW and 0.16 (18%) in RPBE. On average rev-vdW-DF2 put the 7 from the gas 0.56 eV (77%) too low, the 5 splittings on the surface 0.29 eV (31%) too low and the 3 recombinations 0.28 eV (22%) too high. In rev-vdW-DF2, 29 differences between them of over 0.2 eV (0.87 on average) were 58% off, and 86% had the right sign. So rev-vdW-DF2 missed our pass mark (0.2 eV and 25%, with differences under 50% off and 85% right in sign). RPBE met it. Trends between faces are barely tested. No measured case had a halogen, a precursor or a large ligand, or was on Mo or a silicide.", "In all 26 whole reactions that were checked against tabulated enthalpies (of metal halides, carbonyls and RuO₄), all four methods put the way from the gaseous precursor to the film too far uphill, by a mean 1.6 to 1.9 eV a molecule (47% to 57% of the mean size). Their spread doesn't show this error, and how it's shared among the steps is unknown.", "A random 162 steps were searched again on PET-MAD alone, about three times as hard and from another seed. In rev-vdW-DF2 its top was over 0.1 eV lower (about 14% of a typical barrier) in 24, and that much higher in 11. Only 10 of the lower ones were converged saddles that lead to the products, and those were at most 0.5 eV lower.", "As a test of the program alone, VASP made r²SCAN+rVV10 single points on the same structures for 1099 steps of smaller fragments without spin. Its barriers differed from our DFT code's by a mean 0.004 eV (0.6% of their mean size), and by at most 0.03."], "outcome": "The top is a saddle that was converged on DFT's forces, with a negative curvature along its mode. DFT relaxations from its two sides gave the structures before and after it. Those could stop at 0.05 eV/Å, so either may be a shelf and no true minimum.", "top_above_the_reactants_eV": {"rev-vdW-DF2": 0.61, "r²SCAN+rVV10": 0.53, "optB88-vdW": 0.7, "RPBE": 0.73, "range": "0.20 eV, 31% of their mean size (0.17 eV without RPBE)"}, "reaction_energy_eV": {"rev-vdW-DF2": -0.17, "r²SCAN+rVV10": -0.22, "optB88-vdW": -0.13, "RPBE": -0.17, "range": "0.09 eV, 52% of their mean size (0.09 eV without RPBE)", "signs": "agree"}, "rates": {"about": "By transition-state theory, at kT/h over the highest in free energy of the top and the two sides, with no tunnelling, diffusion or count of equivalent paths. Where two fragments meet, a constant is per site, and is to be multiplied by both coverages. The adsorbate's atoms vibrate harmonically on a rigid slab, with imaginary modes and those under 50 cm⁻¹ raised to that, which understates the entropy of what is loosely bound.", "°C": [200, 300, 400], "forward": {"rev-vdW-DF2_zero_point_change_to_the_top_eV": -0.01, "rev-vdW-DF2_prefactor_over_the_top_at_300_°C_per_s": "2.5e+11", "log10_rate_constant_per_s": {"rev-vdW-DF2": [5.0, 6.1, 6.9], "r²SCAN+rVV10": [5.9, 6.8, 7.5], "optB88-vdW": [4.0, 5.3, 6.2], "RPBE": [3.8, 5.1, 6.0], "range": [2.1, 1.7, 1.5], "range_without_RPBE": [1.9, 1.5, 1.3]}}, "backward": {"rev-vdW-DF2_zero_point_change_to_the_top_eV": 0.01, "rev-vdW-DF2_prefactor_over_the_top_at_300_°C_per_s": "1.6e+11", "log10_rate_constant_per_s": {"rev-vdW-DF2": [2.9, 4.3, 5.3], "r²SCAN+rVV10": [3.2, 4.6, 5.5], "optB88-vdW": [2.3, 3.9, 5.0], "RPBE": [1.7, 3.3, 4.5], "range": [1.5, 1.3, 1.0], "range_without_RPBE": [0.9, 0.7, 0.5]}}}, "in_rev-vdW-DF2": {"apart": {"AlH(CH3)2I*": "H to 1 Al; I to 1 Al", "AlH(CH3)I*": "Al to 2 Al; H to 1 Al; I to 1 Al", "CH3*": "C to 1 Al"}, "along_the_path": {"before": {"eV_against_the_top_on_the_structures_mesh": -0.62, "parting_Al1–C2_Å": 1.97, "bonded": "H to 1 Al; I to 1 Al"}, "top": {"eV_against_the_top_on_the_structures_mesh": 0.0, "parting_Al1–C2_Å": 2.18, "bonded": "Al to 3 Al; C to 1 Al; H to 1 Al; I to 1 Al"}, "after": {"eV_against_the_top_on_the_structures_mesh": -0.45, "parting_Al1–C2_Å": 3.15, "bonded": "Al to 2 Al; C to 1 Al; H to 1 Al; I to 1 Al"}}, "at_the_top": {"bonds_to_the_slab_Å": {"Al1–Al(s)": [2.69, 3.01, 3.08], "C2–Al(s)": [2.21], "H10–Al(s)": [1.71], "I11–Al(s)": [2.81]}, "own_bonds_Å": {"Al1–C2": 2.18, "Al1–C6": 1.97, "Al1–H10": 1.74, "Al1–I11": 2.81}, "bader_charge_e": -1.14, "bader_charges_e": {"Al1": 2.01, "C2": -0.88, "C6": -0.68, "I11": -0.72}, "work_function_eV": {"clean": 4.06, "with_it": 4.13}, "largest_move_of_a_slab_atom_Å": 0.51, "wavenumbers_cm-1": "48i 28 56 77 89 100 144 163 175 202 266 293 349 477 560 598 620 650 694 1155 1181 1209 1366 1372 1401 1407 1474 2843 2896 2924 2995 3014 3018", "structure_Å": "Al1 0.00 0.00 2.47; C2 -0.63 -2.09 2.50; H3 -1.52 -2.10 3.15; H4 -0.51 -3.10 2.08; H5 0.26 -2.06 3.17; C6 -0.72 0.38 4.27; H7 -1.80 0.16 4.31; H8 -0.23 -0.21 5.06; H9 -0.57 1.44 4.51; H10 -0.74 1.37 1.69; I11 2.48 1.25 2.90; Al(s) 1.57 -0.83 -0.04; Al(s) -1.11 -1.83 0.36; Al(s) -0.34 1.09 0.04; Al(s) 2.74 2.03 0.21"}}, "run_times": ["a search for a fragment's poses with the learned potential PET-MAD (99 atoms): 625 s on 16 vCPUs (AMD EPYC).", "a search for a step's saddles with the learned potential PET-MAD (99 atoms): 1,452 s on 16 vCPUs (AMD EPYC).", "rev-vdW-DF2 search for a saddle and its ends in our DFT code, with the learned potential PET-MAD choosing the steps, 2 runs (99 atoms): 1,141 to 1,400 s each on 16 vCPUs (AMD EPYC).", "rev-vdW-DF2 relaxation of a slab in our DFT code (88 atoms): 45 s on 16 vCPUs (AMD EPYC).", "rev-vdW-DF2 single point on a slab in our DFT code, with a search for lower electronic states, 3 runs (88 to 99 atoms): 29 to 384 s each on 16 vCPUs (AMD EPYC).", "r²SCAN+rVV10 single point on a slab in our DFT code, with a search for lower electronic states, 2 runs (88 to 99 atoms): 112 to 197 s each on 16 vCPUs (AMD EPYC).", "optB88-vdW single point on a slab in our DFT code, with a search for lower electronic states, 2 runs (88 to 99 atoms): 32 to 81 s each on 16 vCPUs (AMD EPYC).", "RPBE single point on a slab in our DFT code, with a search for lower electronic states, 2 runs (88 to 99 atoms): 34 to 48 s each on 16 vCPUs (AMD EPYC).", "searches for saddles and their ends with a learned potential, and not DFT (99 atoms): 14 s on one shared H100.", "rev-vdW-DF2 force constants of an adsorbate by finite differences in our DFT code, 2 runs (99 atoms): 1,095 to 1,312 s each on 16 vCPUs (AMD EPYC)."]}